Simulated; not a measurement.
{"formula": "Zn4P6N12S", "space_group": "I-43m", "property": "point defect", "of": {"defect": "S on Zn's site"}, "method": {"name": "DD-RSH-CAM supercell at one k-point, with the atoms held where r²SCAN left them after a search in PBEsol, and corrected for its size", "program": "VASP 6.6.1, with our DFT code for the band gap and the permittivities, and pydefect 0.10.1 for the correction"}, "notes": ["Only the nearest neighbours are listed, so longer bonds may be left out.", "The remaining notes are on the crystal's structure and ground state.", "The gap in r²SCAN is typically 20 to 30% too narrow, by our tests."], "caution": "Some of these results are doubtful; see the notes after them.", "structure": {"cell": {"a": 8.176}, "sites": [["Zn", "8c", 0.1658, 0.1658, 0.1658], ["P", "12d", 0.25, 0.5, 0], ["N", "24g", 0.1401, 0.1401, 0.41], ["S", "2a", 0, 0, 0]], "relaxed_in": "r²SCAN", "starting_structure": "a calculated one from the Materials Project"}, "values": {"host_band_gap_eV": 6.84, "stable_charges": [3, 2, 1, 0, -1, -2], "transition_levels": [{"charges": "+3/+2", "above_valence_band_eV": 0.78, "below_conduction_band_eV": 6.07}, {"charges": "+2/+1", "above_valence_band_eV": 1.57, "below_conduction_band_eV": 5.28}, {"charges": "+1/0", "above_valence_band_eV": 2.14, "below_conduction_band_eV": 4.71}, {"charges": "0/-1", "above_valence_band_eV": 3.1, "below_conduction_band_eV": 3.74}, {"charges": "-1/-2", "above_valence_band_eV": 3.5, "below_conduction_band_eV": 3.35}]}, "ground_state": {"method": "r²SCAN", "program": "our DFT code", "energy_above_hull_meV_per_atom": 0, "magnetic_order": "none"}, "notes_on_the_results": {"notes": ["Charges from +4 to −2 were calculated, in a supercell of 92 atoms whose images lie 11.6 Å apart. There, at one mean-value k-point, away from Γ, VASP relaxed 27 defect structures with PBEsol, and then, with r²SCAN, the best at each charge that the defect held. A relaxation stops, often at its first step in the second functional, once it is predicted to gain under 4 meV more in the first or 8 meV in the second, and that gain is counted. One that runs out of steps may have up to 50 meV left. The size correction (after Kumagai and Oba) uses a static permittivity of 8.1.", "VASP then ran DD-RSH-CAM on six of the defect's structures and on the perfect cell, with the atoms held. Those are the states that were stable in r²SCAN or might become so, and the hybrid hasn't tested any other charge. The valence-band top is the perfect cell's highest level, moved by r²SCAN's step from its k-point to the true top, and the gap of 6.8 eV is DD-RSH-CAM's by our DFT code. DD-RSH-CAM's share of exact exchange falls from 100% at short range to 24% at long range, which is the inverse of the crystal's electronic permittivity, and is half way between at 0.3 Å.", "As the Fermi level rises through the gap, the defect's charge goes from +3 to +2, then +1, then 0, then −1, then −2. (+3/+2) lies 0.78 eV above the valence-band top and 6.07 eV below the conduction-band bottom. (+2/+1) lies 1.57 eV above the valence-band top and 5.28 eV below the conduction-band bottom. (+1/0) lies 2.14 eV above the valence-band top and 4.71 eV below the conduction-band bottom. (0/−1) lies 3.10 eV above the valence-band top and 3.74 eV below the conduction-band bottom. (−1/−2) lies 3.50 eV above the valence-band top and 3.35 eV below the conduction-band bottom.", "Counting from the valence-band top, the study from r²SCAN's energies, in HSE06's gap of 5.8 eV, has (+3/+2) at 0.11 eV; (+2/+1) at 0.86 eV; (+1/0) at 1.65 eV; (0/−1) at 2.34 eV; (−1/−2) at 2.92 eV. That puts (+3/+2) 5.71 eV, (+2/+1) 4.96 eV, (+1/0) 4.17 eV, (0/−1) 3.49 eV and (−1/−2) 2.91 eV below HSE06's conduction-band bottom.", "At a charge of +3, with one unpaired electron and 83% of the atoms' spin on one S, it has 3 N at 1.74 Å, where Zn had 3 N at 2.02 Å and 1 S at 2.35 Å (of which 1 S is now 3.07 Å away), and lies 0.3 Å off the site. At a charge of +2, it has 3 N at 1.77 to 1.80 Å, where Zn had 3 N at 2.02 Å and 1 S at 2.35 Å (of which 1 S is now 2.99 Å away), and lies 0.3 Å off the site. At a charge of +1, with one unpaired electron and 79% of the atoms' spin on one S and one N, it has 2 N at 1.76 Å, where Zn had 3 N at 2.02 Å and 1 S at 2.35 Å (of which 1 N is now 2.43 Å away and 1 S is now 2.86 Å away), and lies 0.4 Å off the site. At a charge of 0, it has 2 N at 1.81 Å, where Zn had 3 N at 2.02 Å and 1 S at 2.35 Å (of which 1 N is now 2.71 Å away and 1 S is now 2.78 Å away), and lies 0.6 Å off the site. At a charge of −1, with one unpaired electron and 61% of the atoms' spin on one S, it has 1 S at 2.03 Å and 1 N at 2.45 Å, where Zn had 3 N at 2.02 Å and 1 S at 2.35 Å (of which 2 N are now 3.14 Å away), and lies 1.4 Å off the site, and one S atom has moved 0.7 Å away from the defect's site.", "At a charge of +1, DD-RSH-CAM leaves a force of 1.3 eV/Å, net of any in the perfect cell, on an atom, so that state might gain up to some tenths of an eV by relaxing.", "In the study in r²SCAN, the last hole at a charge of +3 is bound hardly more deeply, if at all, than one that traps itself in the perfect crystal, which gains perhaps 0.22 eV with its self-interaction avoided. So it may belong or pass to the host, and that charge may not be stable."], "on_the_method": {"known_error": "This sort of defect wasn't checked systematically, but donors' levels deeper than 0.1 eV were 0.4 eV from measured ones on average, and anion vacancies' 0.2 eV."}}, "run_times": {"this_property": ["Our DFT code, r²SCAN DFPT permittivity and Born charges with their ground state (23 atoms, 32 k-points, further k-points of its own for the field's response): 13 s on 16 vCPUs (AMD EPYC).", "Our DFT code, RPA@r²SCAN dielectric matrix at one q-point with its ground state (23 atoms, 2 k-points, 1,140 empty bands, 150 eV screening cutoff): 20 s on 16 vCPUs (AMD EPYC).", "Our DFT code, DD-RSH-CAM single point (23 atoms, 3×3×3 k-mesh): 31 s on 16 vCPUs (AMD EPYC).", "Our DFT code, DD-RSH-CAM's screened stand-in single point with band energies (23 atoms, 3×3×3 k-mesh, bands at 4 k-points): 72 s on 16 vCPUs (AMD EPYC).", "Our DFT code, r²SCAN single point (23 atoms, 32 k-points): 10 s on 4 vCPUs (AMD EPYC).", "Our DFT code, HSE06 single point with band energies (23 atoms, 3×3×3 k-mesh, bands at 4 k-points): 62 s on 16 vCPUs (AMD EPYC).", "Our DFT code, r²SCAN single point with band energies (23 atoms, 4×4×4 k-mesh, bands at 4 k-points): 13 s on 4 vCPUs (AMD EPYC).", "Our DFT code, r²SCAN DFPT Γ-point phonons, permittivity and Born charges with their ground state (23 atoms, 32 k-points, further k-points of its own for the field's response): 43 s on 16 vCPUs (AMD EPYC).", "pydefect, finite-size charge corrections, 31 runs: 2 to 3 s each on 4 vCPUs, summing to 63 s.", "Its runs, timed or not, include those on the perfect crystal, and the semilocal search for the defect's structures."]}}